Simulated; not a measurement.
{"material": "A free film of monoclinic (P2₁/c) ZrO2 with (-111) faces, 5 layers of cations thick, at its crystal's own lattice, with 1 × (O replaced by 2 F) on each face of the cell", "series": ["A free film of monoclinic (P2₁/c) ZrO2 with (-111) faces, 5 layers of cations thick, at its crystal's own lattice, with both faces ended alike. What changes is the ending.", "A free film of a compound in the phase monoclinic (P2₁/c) with (-111) faces, 5 layers of cations thick, at its crystal's own lattice, with 1 × (O replaced by 2 F) on each face of the cell. What changes is the compound.", "A free film of monoclinic (P2₁/c) ZrO2 with (-111) faces, 5 layers of cations thick, at its crystal's own lattice, with n × (O replaced by 2 F) on each face of the cell. What changes is the number n.", "A free film of ZrO2 with faces that come from the fluorite cube's {111}, 5 layers of cations thick, at its crystal's own lattice, with 1 × (O replaced by 2 F) on each face of the cell. What changes is the phase and its face."], "method": "Plane-wave PAW DFT in VASP 6.6.1, with static nuclei and a 600 eV cutoff, on a neutral periodic film of Zr20O38F4 with 14 Å of vacuum and a dipole correction. It was cut from the crystal's r²SCAN+rVV10 structure (indexed on a cell of 5.130, 5.234 and 5.291 Å at 90.0°, 99.1° and 90.0°), with a face of 6.760 × 7.328 Å at 63.6°. Energies are on a 1×2 k-mesh that is shifted off Γ. Levels are on a 2×2 one with Γ, which can miss a band's edge, and so are HSE06's energies, as differences from r²SCAN+rVV10's. One-shot HSE06 is HSE06's energy and levels on r²SCAN+rVV10's orbitals, without self-consistency. There is no vibrational energy, substrate or electrode. The learned potential PET-MAD, with an electrostatic term of ours, relaxed 429 arrangements of a face on 1 cut of the crystal, with the inside held, and then 48 whole films. With its steps, r²SCAN+rVV10 relaxed 3 structures, and this is the lowest that keeps the phase. The others ended +0.14 and +0.26 eV from it. No larger cell was searched, and no other phase unless the film fell into it. Every atom was free, with no symmetry. The other functionals' values are single points on that structure and on its crystal's. By our own marks, a film keeps its phase if at most a twentieth of its middle layers' bonds break, as few are new, and as vectors they lie within 0.42 Å of the crystal's on average. A bond that moves by over 1.2 Å counts as broken.", "known_errors": ["We have no measured energy for this sort of ending.", "The crystals' ionisation energies in HSE06, one-shot or self-consistent, against 9 from photoemission on oxides and GaN: 7% off on average (our mark is 10%), and 3 are too large in size; the changes between them are 71% off (mark 50%), and 24 of 27 go the right way. This missed our marks.", "A search with twice the effort, from another seed, found a lower form, by over 0.02 J/m², in 3 of 34 films with an ending or moved ions that keep their phase. The largest gain was 0.09 J/m², or 8% of their mean surface energy.", "The records give the forms so found, but a film with no such start may have missed as much.", "In PBEsol, Quantum ESPRESSO's energies for each area differ from VASP's by 1.1% on average, in 82 of our bare films.", "On average over the 319 of our bare ZrO2 films that had both, one-shot HSE06 differs from self-consistent HSE06 by 0.2% in the energy for each area, +0.05 eV (+0.6%) in the ionisation energy and +0.12 eV (+2.4%) in the gap."], "thickness_at_the_crystal's_density_nm": 1.58, "r²SCAN+rVV10_phase": "Of the 50 bonds that its middle has as cut, it has broken 0, and it has made 0 new. As vectors they lie 0.02 Å from the crystal's. The coordination there is 6.7. So it keeps its phase.", "energies": {"about": "The film's energy over that of its crystal and the gases, for the area of its two faces, so it's their mean. The cell takes up 4 HF and gives off 2 H2O, as free molecules at 0 K.", "surface_energy_J_per_m2": {"r²SCAN+rVV10": 0.446, "r²SCAN": 0.265, "PBEsol": 0.293, "LDA": 0.391, "one-shot HSE06": 0.262, "spread_as_percent_of_the_main_value": 41}, "the_compound's_usual_phase": "monoclinic (P2₁/c)", "the_film's_energy_over_that_phase's_crystal_and_the_gases_meV_per_cation": {"r²SCAN+rVV10": 123.5, "r²SCAN": 73.4, "PBEsol": 81.2, "LDA": 108.2, "one-shot HSE06": 72.5}, "coverage": "2.25 × (O replaced by 2 F) per nm²", "energy_of_the_change_from_the_bare_film_eV": {"for": "each (O replaced by 2 F)", "r²SCAN+rVV10": -2.539, "r²SCAN": -2.424, "PBEsol": -2.185, "LDA": -2.501, "one-shot HSE06": -2.166, "methods_agree_on_the_sign": "yes"}}, "r²SCAN+rVV10_stress": {"about": "The film's stress beyond its crystal's, as the mean of its two faces. It's positive where a face would shrink, and x is along the cell's first axis.", "surface_stress_N_per_m": {"xx": 2.93, "yy": 3.19, "xy": -0.46}}, "levels_eV": {"the_top's_vacuum_over_the_bottom's": {"r²SCAN+rVV10": 0.0, "r²SCAN": 0.0, "PBEsol": 0.0, "LDA": 0.0}, "about_the_edges": "Against the vacuum beside each face. The film's own edges are its last filled and first empty levels, wherever in the film they lie. The crystal's edges are those of the bulk, placed by the mean potential at the middle layers' cations, so they leave out surface states and confinement.", "the_film's_own_edges": {"r²SCAN+rVV10": {"top": {"ionisation_energy": 7.41, "electron_affinity": 3.13}, "bottom": {"ionisation_energy": 7.4, "electron_affinity": 3.13}, "gap": 4.28}, "one-shot HSE06": {"top": {"ionisation_energy": 8.14, "electron_affinity": 2.69}, "bottom": {"ionisation_energy": 8.14, "electron_affinity": 2.69}, "gap": 5.45}}, "the_crystal's_edges": {"r²SCAN+rVV10": {"top": {"ionisation_energy": 7.34, "electron_affinity": 3.2}, "bottom": {"ionisation_energy": 7.34, "electron_affinity": 3.2}, "gap": 4.15}, "one-shot HSE06": {"top": {"ionisation_energy": 8.07, "electron_affinity": 2.76}, "bottom": {"ionisation_energy": 8.07, "electron_affinity": 2.76}, "gap": 5.31}}, "change_in_the_crystal's_ionisation_energy_from_the_bare_film_as_the_faces'_mean": {"r²SCAN+rVV10": 0.18, "one-shot HSE06": 0.18, "methods_agree_on_the_sign": "yes"}}, "r²SCAN+rVV10_structure": {"about": "Coordinations are Hoppe's effective ones, with their weighted bond lengths. An anion's charge is Bader's, with its hydrogens'. A face's anions are those down to 1.2 Å under its outer layer of cations.", "space_group_within_0.05_A": "P-1", "its_cut_leaves_two_like_faces": true, "the_crystal": {"coordination": 6.7, "bond_A": 2.143, "bader_charge_e": 2.68, "anions": ["4 O on 3 cations at 2.10 Å, -1.31 e", "4 O on 4 cations at 2.21 Å, -1.36 e"]}, "layers_of_cations_from_the_top": {"coordination": [6.2, 6.8, 6.7, 6.8, 6.2], "bond_A": [2.135, 2.145, 2.143, 2.145, 2.135], "bader_charge_e": [2.68, 2.68, 2.67, 2.68, 2.68]}, "spacings_between_them_A": [3.143, 3.162, 3.161, 3.143], "their_changes_from_the_crystal's_percent": [-0.5, 0.0, 0.0, -0.6], "each_face's_anions_and_any_foreign_ones_inside": {"top": ["1 F on 1 cation at 2.07 Å, -0.78 e", "1 F on 2 cations at 2.15 Å, -0.77 e", "4 O on 3 cations at 2.14 Å, -1.31 e", "2 O on 4 cations at 2.19 Å, -1.35 e"], "bottom": ["1 F on 1 cation at 2.07 Å, -0.78 e", "1 F on 2 cations at 2.15 Å, -0.77 e", "4 O on 3 cations at 2.14 Å, -1.31 e", "2 O on 4 cations at 2.19 Å, -1.35 e"]}, "cell_A": [[6.76, 0.0, 0.0], [3.255, 6.566, 0.0], [0.0, 0.0, 29.6]], "fractional_positions": {"F": "0.3349 0.9825 0.7636; 0.7832 0.2294 0.7563; 0.9291 0.6722 0.2436; 0.3782 0.9191 0.2364", "O": "0.1505 0.3700 0.7374; 0.7120 0.8899 0.7313; 0.3861 0.5512 0.7289; 0.1047 0.9122 0.7013; 0.7888 0.5531 0.6909; 0.3514 0.0861 0.6804; 0.6848 0.2241 0.6723; 0.0938 0.5998 0.6484; 0.4471 0.7292 0.6367; 0.0018 0.2517 0.6302; 0.6897 0.9001 0.6150; 0.4099 0.2741 0.5969; 0.0937 0.9223 0.5845; 0.6530 0.4460 0.5776; 0.0072 0.5729 0.5647; 0.4005 0.9610 0.5419; 0.7526 0.0930 0.5294; 0.3116 0.6165 0.5222; 0.9950 0.2648 0.5088; 0.7170 0.6371 0.4912; 0.4005 0.2853 0.4777; 0.9595 0.8089 0.4705; 0.3116 0.9409 0.4580; 0.7049 0.3288 0.4353; 0.0591 0.4557 0.4224; 0.6184 0.9794 0.4154; 0.3022 0.6277 0.4031; 0.0224 0.0016 0.3849; 0.7104 0.6499 0.3698; 0.2650 0.1725 0.3632; 0.6183 0.3021 0.3516; 0.0277 0.6772 0.3277; 0.3608 0.8154 0.3196; 0.9234 0.3484 0.3090; 0.6077 0.9893 0.2988; 0.3263 0.3502 0.2710; 0.0006 0.0116 0.2686; 0.5618 0.5315 0.2626", "Zr": "0.5014 0.2125 0.7246; 0.0292 0.6719 0.7136; 0.4655 0.7786 0.7108; 0.9984 0.2203 0.7029; 0.8048 0.5880 0.6185; 0.3300 0.0375 0.6091; 0.7649 0.1377 0.6049; 0.2939 0.5856 0.5946; 0.1125 0.9533 0.5114; 0.6391 0.3996 0.5025; 0.0730 0.5023 0.4974; 0.5995 0.9487 0.4885; 0.4181 0.3163 0.4053; 0.9473 0.7640 0.3950; 0.3821 0.8642 0.3909; 0.9073 0.3137 0.3814; 0.7138 0.6812 0.2970; 0.2468 0.1230 0.2892; 0.6832 0.2294 0.2864; 0.2109 0.6889 0.2754"}}, "run_times": ["a crystal's r²SCAN+rVV10 relaxation in VASP, with steps from PET-MAD (12 atoms): 274 s on 16 vCPUs (AMD EPYC).", "a search of the faces with the learned potential PET-MAD, 5 runs (60 to 62 atoms): 142 to 247 s each on 16 vCPUs (AMD EPYC, Intel Xeon).", "a film's r²SCAN+rVV10 relaxation in VASP, with steps from PET-MAD, 4 runs (60 to 62 atoms): 602 to 1,314 s each on 16 vCPUs (AMD EPYC, Intel Xeon).", "relaxations with the learned potential PET-MAD, 2 runs (60 to 62 atoms): 38 to 57 s each on 8 vCPUs (AMD EPYC, Intel Xeon).", "a film's single points in VASP, in r²SCAN+rVV10, r²SCAN, PBEsol and the LDA, with Bader's charges by critic2, 2 runs (60 to 62 atoms): 1,074 to 1,135 s each on 16 vCPUs (AMD EPYC).", "a film's one-shot HSE06 single point in VASP, after one in r²SCAN+rVV10, 2 runs (60 to 62 atoms): 1,277 to 1,290 s each on 16 vCPUs (AMD EPYC).", "a crystal's single points in VASP, in r²SCAN+rVV10, r²SCAN, PBEsol and the LDA, with Bader's charges by critic2 (12 atoms): 253 s on 8 vCPUs (AMD EPYC).", "a crystal's one-shot HSE06 single point in VASP, after one in r²SCAN+rVV10, 2 runs (12 atoms): 197 to 276 s each on 8 vCPUs (AMD EPYC).", "a crystal's single points in VASP, in r²SCAN+rVV10, r²SCAN, PBEsol and the LDA, with Bader's charges by critic2 (12 atoms): 179 s on 16 vCPUs (AMD EPYC).", "a molecule's r²SCAN+rVV10 relaxation in VASP, and its single points in the other functionals, 2 runs (2 to 3 atoms): 457 to 496 s each on 16 vCPUs (AMD EPYC)."]}